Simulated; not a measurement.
{"formula": "Nb3CoB7", "space_group": "Cmcm", "property": "relaxed structure and formation energy", "method": {"name": "r²SCAN", "program": "dft", "known_error": "On alloys and other crystals with few anions or none in our tests, it missed measured formation enthalpies by 0.05 eV per atom and volumes by 1.5% on average. Its competing phases and elements may have used any of our builds. Put on one zero, their energies agreed within 0.13 meV per atom in nine of ten, but about one magnetic run in fifty ended in another state."}, "notes": ["A learned potential took the relaxation's first steps, and DFT finished it. No distortion of lower symmetry was looked for, except any that an order of spins or orbitals brings, so the crystal may be unstable against one.", "The hull is built from a list of measured and predicted phases of these elements, in the same method. Most of those were relaxed by a learned potential and then loosely by DFT, which in a few left the potential's cell as it was.", "In our tests the cohesive energies of 22 transition metals missed by 0.4 eV per atom on average, and a compound carries its elements' errors in proportion.", "The states at the Fermi level are averaged over about 0.1 eV.", "A label such as Nb1 counts that element's sites, in the structure's order.", "The formation energy is relative to bcc Nb, ferromagnetic fcc Co (lower in r²SCAN than its usual form) and α-rhombohedral B.", "Our list of phases has no other structure of this formula, so none was compared.", "r²SCAN puts the magnetic metals Cr, Fe and Co too low in energy beside many of their compounds, so one that has been made can seem unstable, most of all where that element is among its competing phases. In our tests, the formation energies of CoSb, Co₂P, Zr₂Co, HfCo₂, FeGe, FeSi and Cr₃Si lay about 0.1 to 0.2 eV per atom above measured ones, but those of Pt's alloys with Cr or Fe (CrPt₃, FePt, FePt₃ and Fe₃Pt) lay about as far below."], "values": {"formation_energy_eV_per_atom": -0.636, "energy_above_hull_meV_per_atom": 41, "cohesive_energy_eV_per_atom": 6.76, "band_gap_eV": 0.0, "states_at_fermi_level_per_eV_per_atom": 0.37, "unenhanced_sommerfeld_coefficient_mJ_per_K2_per_mol_of_atoms": 0.86, "density_g_per_cm3": 6.89, "volume_Å3_per_atom": 9.05, "magnetic_order": "none", "dimensions_of_bonding": 3, "is_polar": false, "nearest_neighbours_Å": {"B–B": 1.7, "Co–B": 2.15, "Nb–B": 2.38}, "neighbours": {"Nb1": "11 B at 2.44 to 2.67 Å, 1 Co at 2.85 Å and 8 Nb (4 at 3.14, 2 at 3.17 and 2 at 3.34 Å)", "Nb2": "11 B at 2.38 to 2.47 Å, 2 Co at 2.79 and 2.82 Å and 7 Nb at 3.14 to 3.42 Å", "Co": "10 B (4 at 2.15, 4 at 2.17 and 2 at 2.30 Å) and 5 Nb (2 at 2.79, 2 at 2.82 and 1 at 2.85 Å)", "B1": "2 B at 1.80 Å (98° apart), 2 Co at 2.30 Å and 5 Nb (4 at 2.40 and 1 at 2.67 Å)", "B2": "3 B (1 at 1.71 and 2 at 1.80 Å) and 6 Nb at 2.39 to 2.50 Å", "B3 and B4": "3 B at 1.70 to 1.80 Å, 2 Co at 2.15 to 2.17 Å and 4 Nb at 2.38 to 2.44 Å"}, "shortest_distances_of_other_pairs_Å": {"Co–Co": 3.17}, "lowest_mixture_of_other_formulas": [{"formula": "Nb5B12", "space_group": "R-3m", "share_of_atoms": 0.662, "formation_energy_eV_per_atom": -0.719, "structure_is_from": "our own calculations"}, {"formula": "NbCoB2", "space_group": "Pnma", "share_of_atoms": 0.312, "formation_energy_eV_per_atom": -0.622, "structure_is_from": "our own calculations"}, {"formula": "CoB", "space_group": "Pnma", "share_of_atoms": 0.026, "formation_energy_eV_per_atom": -0.287, "structure_is_from": "the Materials Project"}], "energy_above_that_mixture_meV_per_atom": 41}, "structure": {"cell": {"a": 3.165, "b": 14.377, "c": 8.751}, "sites": [["Nb", "4c", 0, 0.2471, 0.25], ["Nb", "8f", 0, 0.1067, 0.5544], ["Co", "4c", 0, 0.0491, 0.25], ["B", "4c", 0, 0.4328, 0.25], ["B", "8f", 0, 0.2727, 0.5325], ["B", "8f", 0, 0.3676, 0.651], ["B", "8f", 0, 0.4853, 0.5939]], "relaxed_in": "r²SCAN", "before_relaxation": {"source": "a calculated one from the Alexandria database", "space_group": "Cmcm", "cell": {"a": 3.184, "b": 14.469, "c": 8.795}, "sites": [["Nb", "4c", 0, 0.2472, 0.25], ["Nb", "8f", 0, 0.1065, 0.5541], ["Co", "4c", 0, 0.0485, 0.25], ["B", "4c", 0, 0.4328, 0.25], ["B", "8f", 0, 0.2727, 0.5323], ["B", "8f", 0, 0.3678, 0.6509], ["B", "8f", 0, 0.4852, 0.5939]]}}, "notes_on_the_results": {"notes": ["The relaxed crystal is itself among the listed phases, one from Alexandria.", "No lower state came from starting with parallel or opposed spins."]}, "run_times": {"relaxation_and_ground_state": ["The learned potential PET-OMat, first guess at the structure, which DFT may not use (22 atoms): 14 s on 4 vCPUs (Intel Xeon).", "r²SCAN single point, 2 runs (22 atoms): 22 s (192 k-points, light settings) and 36 s (81 k-points, spin-polarised) on 4 vCPUs (Intel Xeon).", "r²SCAN single point, 9 runs: from 8 s (22 atoms, 192 k-points, spin-polarised, light settings) to 60 s (44 atoms, 96 k-points, spin-polarised, light settings) on 16 vCPUs, summing to 3.6 min.", "r²SCAN relaxation, 2 runs (22 atoms): 12 s (240 k-points, 5 steps) and 18 s (540 k-points, 4 steps) on 16 vCPUs (AMD EPYC).", "r²SCAN single point with band energies (22 atoms, 240 k-points, bands at 209 k-points): 18 s on 16 vCPUs (Intel Xeon).", "Together these used 75 vCPU-minutes."]}}